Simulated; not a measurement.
{"formula": "Cd2ZnTe3", "space_group": "Cc", "property": "point defect", "of": {"defect": "Cd on Zn's site"}, "method": {"name": "HSE06 supercell at one k-point, with the atoms held where r²SCAN+rVV10 left them after a search in PBEsol, and corrected for its size", "program": "VASP 6.6.1, with our DFT code for the band gap and the permittivities, and pydefect 0.10.1 for the correction", "known_error": "This sort of defect wasn't checked systematically, but donors' levels deeper than 0.1 eV were 0.3 eV from measured ones on average, and anion vacancies' 0.5 eV."}, "notes": ["Charges from +2 to −2 were calculated, in a supercell of 48 atoms whose images lie 11.9 Å apart. There, at one mean-value k-point, away from Γ, VASP relaxed 15 defect structures with PBEsol, and then, with r²SCAN+rVV10, the best at each charge that the defect held. A relaxation stops, often at its first step in the second functional, once it is predicted to gain under 4 meV more in the first or 8 meV in the second, and that gain is counted. One that runs out of steps may have up to 50 meV left. The size correction (after Kumagai and Oba) uses a static permittivity of 10.5 to 10.6 by axis.", "An electron that might trap itself beside it wasn't sought. Only the nearest neighbours are listed, so longer bonds may be left out.", "The remaining notes are on the crystal's structure and ground state.", "The gap in r²SCAN+rVV10 is typically 20 to 30% too narrow, by our tests.", "With spin–orbit coupling a gap in r²SCAN+rVV10 is usually too narrow, so it needn't be nearer the real one than the gap without."], "values": {"host_band_gap_eV": 1.76, "stable_charges": [0], "transition_levels": []}, "structure": {"cell": {"a": 7.791, "b": 13.542, "c": 7.771, "beta": 109.16}, "sites": [["Cd", "4a", 0, 0.0845, 0], ["Cd", "4a", 0.0022, 0.2542, 0.4994], ["Zn", "4a", 0.0006, 0.4203, 0.9987], ["Te", "4a", 0.1166, 0.4253, 0.3602], ["Te", "4a", 0.1208, 0.2601, 0.8823], ["Te", "4a", 0.1423, 0.0843, 0.3832]], "relaxed_in": "r²SCAN+rVV10", "starting_structure": "a calculated one from the Alexandria database"}, "ground_state": {"method": "r²SCAN+rVV10", "program": "our DFT code", "energy_above_hull_meV_per_atom": 4, "magnetic_order": "none"}, "notes_on_the_results": {"notes": ["VASP then ran HSE06 on one of the defect's structures and on the perfect cell, with the atoms held. Those are the states that were stable in r²SCAN or might become so, and the hybrid hasn't tested any other charge. The valence-band top is the perfect cell's highest level, moved by r²SCAN's step from its k-point to the true top, and the gap of 1.8 eV is HSE06's by our DFT code. These values leave out spin–orbit coupling, which narrows the ground state's gap by 0.26 eV.", "The defect is neutral at every Fermi level, with no level found in the gap. No positive state was found to be stable in the gap. No negative state was found to be stable in the gap.", "Counting from the valence-band top, the study from r²SCAN+rVV10's energies, in the same gap, has no level in the gap.", "At a charge of 0, it has 4 Te at 2.79 Å, where Zn had 4 Te at 2.64 Å."]}, "run_times": {"this_property": ["Our DFT code, r²SCAN single point, 2 runs (12 atoms): 16 s (3×3×3 k-mesh) and 49 s (108 k-points) on 4 vCPUs (AMD EPYC).", "Our DFT code, r²SCAN single point with band energies (12 atoms, 3×3×3 k-mesh, bands at 80 k-points): 20 s on 16 vCPUs (AMD EPYC).", "Our DFT code, r²SCAN single point with band energies, 2 runs (12 atoms): 19 s (3×3×3 k-mesh, bands at 5 k-points) and 30 s (60 k-points, bands at 4 k-points) on 4 vCPUs.", "Our DFT code, HSE06 single point (12 atoms, 36 k-points): 2.8 min on 16 vCPUs (AMD EPYC).", "Our DFT code, r²SCAN DFPT Γ-point phonons, permittivity and Born charges with their ground state (12 atoms, 4×4×4 k-mesh, 6×6×6 k-mesh for the density and further k-points of its own for the field's response): 3.5 min on 16 vCPUs (AMD EPYC).", "pydefect, finite-size charge corrections, 12 runs: 2 to 3 s each on 4 vCPUs (AMD EPYC), summing to 28 s.", "Its runs, timed or not, include those on the perfect crystal, and the semilocal search for the defect's structures."]}}